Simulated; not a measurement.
{"formula": "Ce4RuPt3", "space_group": "Pmm2", "property": "orbital make-up of the electronic states", "method": {"name": "r²SCAN, with Löwdin's projections of the states", "program": "our DFT code", "known_error": "In our tests on 61 crystals, our DFT code and VASP agreed within 0.05 eV on a centre and 1 point on a share nine times in ten, but another choice of orbitals often changes a share by 10 to 60% of itself, and typically moves a centre by 0.1 eV, or by 0.3 for an early metal's d and 0.7 for a metal's p."}, "notes": ["Our DFT code projects the states on free atoms' orbitals, made orthogonal by Löwdin's method, and our own script averages over energy, so counts and shares are approximate.", "A shell's centre is the mean energy of the middle 80% of its filled states, over all its element's atoms, and its marks are the means around their 10% and 90% points. Its count includes its share of the bonds, so a formally empty shell has one too.", "Energies are from the Fermi level, and states are counted down to −12 eV, or −17 for Ce 5d. A shell may have gaps between its marks, so its centre is a mean and needn't be a level. Weight in a distant band can pull a mark far out, and the centre too.", "Densities of states are of both spins, and are converged to about 5%, except beside narrow peaks and in dips. Those at the Fermi level are averaged over about 0.1 eV, so beside a steep edge they take in its tail.", "The rest of the states lies in shells that aren't named, such as most elements' outer s, or in no orbital, as between the atoms. Most metals' empty p shells aren't projected on, so their neighbours' counts and shares take in part of that weight.", "The d shell of Ce is wide enough to take in part of the neighbours' states, so its weight in the filled states and at the Fermi level can be too high.", "These states are calculated without spin–orbit coupling, which would split Ce 4f and Pt 5d.", "The remaining notes are on the crystal's structure and ground state.", "r²SCAN leaves the 4f electron of trivalent Ce at the Fermi level, which can make an insulator a metal. A partly filled 4f shell has several states in r²SCAN, and a calculation can end in one that is up to 0.1 eV per atom above the lowest.", "r²SCAN can give a metal moments that are too large, or that the real one lacks, and can choose the wrong order."], "values": {"filled_shells": {"Ce 5d": {"electrons_per_atom": 2.2, "centre_eV": -2.61, "lower_mark_eV": -4.6, "upper_mark_eV": -0.3}, "Ce 4f": {"electrons_per_atom": 1.1, "centre_eV": -0.75, "lower_mark_eV": -3.0, "upper_mark_eV": -0.1}, "Ru 4d": {"electrons_per_atom": 7.2, "centre_eV": -2.45, "lower_mark_eV": -3.8, "upper_mark_eV": -1.4}, "Pt 5d": {"electrons_per_atom": 8.9, "centre_eV": -3.49, "lower_mark_eV": -4.5, "upper_mark_eV": -2.4}}, "states_at_the_fermi_level_per_eV_per_atom": 1.64, "mean_states_per_eV_per_atom_in_ranges_from_the_fermi_level": {"−1.5 to 0 eV": 0.69, "−0.3 to 0 eV": 1.68, "0 to 0.3 eV": 1.05, "0 to 1.5 eV": 3.27}, "shares_at_the_fermi_level_percent": {"Ce 4f": 61, "Ce 5d": 25, "Pt 5d": 3, "Ru 4d": 1, "the rest": 10}, "states_at_the_fermi_level_per_eV_per_atom_of_its_element": {"Ce 5d": 0.81, "Ce 4f": 2.0, "Ru 4d": 0.19, "Pt 5d": 0.13}}, "structure": {"cell": {"a": 3.945, "b": 4.497, "c": 10.549}, "sites": [["Ce", "1a", 0, 0, 0], ["Ce", "1b", 0, 0.5, 0.2929], ["Ce", "1c", 0.5, 0, 0.5271], ["Ce", "1d", 0.5, 0.5, 0.8025], ["Ru", "1a", 0, 0, 0.7872], ["Pt", "1b", 0, 0.5, 0.5816], ["Pt", "1c", 0.5, 0, 0.2454], ["Pt", "1d", 0.5, 0.5, 0.0712]], "relaxed_in": "r²SCAN", "starting_structure": "a calculated one from the Alexandria database"}, "ground_state": {"method": "r²SCAN", "program": "our DFT code", "energy_above_hull_meV_per_atom": 27, "magnetic_order": "ferromagnetic"}, "notes_on_the_results": {"notes": ["Within 1.5 eV of the Fermi level the density of states, per eV and atom and averaged over about 0.1 eV, is highest (6.27) at the upper end of that range. Within 1.5 eV of the Fermi level it is lowest (0.28) at −1.35 eV."]}, "run_times": {"this_property": ["Our DFT code, r²SCAN single point with density of states (8 atoms, 288 k-points, 1,785-point k-mesh for the density of states, spin-polarised): 12 min on 16 vCPUs (Intel Xeon)."]}}